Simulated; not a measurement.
{"title": "The binding of Ti–O pairs in Rh", "host": {"structure": "face-centred cubic", "space_group": "Fm-3m (225)", "sites_in_the_supercell": 108, "its_shortest_side_Å": 11.4}, "method": "Plane-wave PAW DFT in VASP 6.6.1, at 0 K and with no zero-point energy, in one periodic supercell of the ideal crystal. The learned potential PET-MAD proposed starts, and r²SCAN relaxed them. PBEsol and RPBE are single points on those structures, scaled to each one's own volume, and might themselves prefer others. All three share r²SCAN's corrections for a denser k-mesh and for elastic images. Relaxations were at a fixed lattice, at 420 eV on a 2×2×2 shifted mesh. The pairs' began shaken, and any symmetry that they nearly ended with was then made exact. The guests' values are from final single points at 500 eV, on a 4×4×4 shifted mesh, with Gaussian smearing of 0.2 eV extrapolated to none. The denser mesh is 6×6×6 shifted, with r²SCAN's density held, so VASP warns of its stress and forces, which aren't used. The potential relaxed 35 placings of the pair, and r²SCAN 3 of those: the nearest few, and the potential's lowest. So a lower form, or a bound one further apart, can have been missed. Sites are compared without the correction for images, with a replaced atom going to the bulk. Alone, Ti was first relaxed without spin, and then given a starting moment in the final point. No lone moment over 0.15 μB lasted, and the pairs ran without spin. A run with spin began with a few cycles of PBEsol+U, which aren't meant to converge, so that its moments started full. No value has a U.", "definitions": "A binding energy is the total energy of the two lone guests' cells, less that of the pair's cell and the perfect one, so it's positive where they attract. It's corrected for each cell's elastic energy with its periodic images, by point dipoles in an anisotropic continuum, from r²SCAN's stresses and stiffness in all three methods. Each guest is on the site that r²SCAN found lowest for it alone, of those listed as tried, and may shift in a pair. Only the lowest place of each sort is given, and another, such as a second kind of void, can lie within 0.03 eV. The host lacks only the atoms that the guests replace. No further vacancy, antisite or third guest takes part, and nothing precipitates, though any of those may lie far lower. Spins are collinear, with no spin–orbit coupling. A relaxation volume is that by which the free crystal would swell, and a moment is that in the atom's own sphere. A guest's neighbours are the host's atoms up to 0.35 Å beyond its nearest. A lone guest's offset of under 0.1 Å from its site may only be left from a shaken start.", "lab_check": "Pairs of a substitutional and an interstitial guest missed our mark against measurements. For O with Ti, V and Ta in Nb, r²SCAN binds too weakly by 0.19, 0.14 and 0.24 eV (27, 25 and 80%), so its mean error is 37% of their mean binding, where the mark was 30%. The signs and the order are right. Those measurements (Lauf and Altstetter, Acta Metall. 27, 1979) rest on a model of trapping in alloys of a few per cent. No other host, and no interstitial but O, was checked.", "known_errors": "The cell's size is probably the largest error. Going from 108 to 256 atoms moved r²SCAN's binding energy of the closest pair by 0.004 eV (2%) for Al–Al in Cu and 0.005 (10%) for Cu–Cu in Al, but by 0.08 (48%) for Ti–O in Al, whose greatest fell by 0.06 (60%). So one of under about 0.1 eV may be the cell's, even where the methods agree. Relaxing at the coarser settings can leave 0.02 eV, which is 20% of a weak binding of 0.1 eV. In five cases, denser meshes moved r²SCAN's by up to 0.024 eV (at most 14% of a case's largest), and the other two methods', with the shared correction, by up to 0.04 (at most 42%). In two, a higher cutoff with harder datasets moved them by up to 0.008 eV (5%). Those tests moved a lone guest's relaxation volume by up to 1.3 Å³ (20%). A harder search with the same potential, from another seed, found no lower pair in 6 of 6 cases. All these tests were in Al or Cu, but for one of the self-consistent mesh in Mo. Halving the smearing moves a binding energy by 0.005 eV on average (5% of a weak one), and by up to 0.025. No second code has repeated these values.", "host's_volume_per_atom_Å³": {"r²SCAN": 13.77, "PBEsol": 13.5, "RPBE": 14.31}, "lone_guests_in_r²SCAN": {"Ti": {"site": "in place of Rh", "neighbours_Å": "12 Rh at 2.68", "off_its_site_Å": 0.0, "Bader_charge": 1.53, "moment_μB": 0.0, "relaxation_volume_Å³": 1.3, "principal_elastic_dipoles_eV": [2.2, 2.2, 2.2]}, "O": {"site": "between the sites", "other_sites_tried_eV_above_it": {"off-centre in a vacancy of Rh": 0.26}, "neighbours_Å": "4 Rh at 1.91", "Bader_charge": -0.85, "relaxation_volume_Å³": 11.9, "principal_elastic_dipoles_eV": [20.9, 20.9, 20.9]}}, "pairs": [{"distance_Å": 1.87, "binding_energy_eV": {"r²SCAN": 0.828, "PBEsol": 0.848, "RPBE": 0.797}, "of_which_the_corrections_eV": {"for_images": 0.002, "to_the_densest_mesh": 0.01}, "r²SCAN": {"shared_neighbours": 0, "change_in_relaxation_volume_Å³": -1.0, "host's_largest_move_Å": 0.26, "Ti": {"neighbours_Å": "3 Rh at 2.51, 6 Rh at 2.71", "off_its_site_Å": 0.26, "Bader_charge": 1.61}, "O": {"neighbours_Å": "3 Rh at 1.92", "Bader_charge": -0.96}}}, {"distance_Å": 3.19, "binding_energy_eV": {"r²SCAN": -0.058, "PBEsol": -0.025, "RPBE": -0.039}, "of_which_the_corrections_eV": {"for_images": 0.007, "to_the_densest_mesh": 0.003}, "r²SCAN": {"shared_neighbours": 2, "change_in_relaxation_volume_Å³": -0.1, "host's_largest_move_Å": 0.27, "Ti": {"neighbours_Å": "2 Rh at 2.65, 1 Rh at 2.66, 2 Rh at 2.67, 2 Rh at 2.69, 1 Rh at 2.70, 2 Rh at 2.72, 2 Rh at 2.74", "off_its_site_Å": 0.04, "Bader_charge": 1.52}, "O": {"neighbours_Å": "3 Rh at 1.91, 1 Rh at 1.92", "Bader_charge": -0.86}}}, {"distance_Å": 4.18, "binding_energy_eV": {"r²SCAN": 0.09, "PBEsol": 0.098, "RPBE": 0.086}, "of_which_the_corrections_eV": {"for_images": 0.007, "to_the_densest_mesh": 0.004}, "r²SCAN": {"shared_neighbours": 1, "change_in_relaxation_volume_Å³": -0.3, "host's_largest_move_Å": 0.28, "Ti": {"neighbours_Å": "1 Rh at 2.53, 1 Rh at 2.64, 2 Rh at 2.66, 4 Rh at 2.68, 2 Rh at 2.69, 2 Rh at 2.74", "off_its_site_Å": 0.05, "Bader_charge": 1.53}, "O": {"neighbours_Å": "2 Rh at 1.91, 1 Rh at 1.92, 1 Rh at 1.93", "Bader_charge": -0.85}}}], "greatest_binding_energy_of_these_eV": {"r²SCAN": 0.828, "PBEsol": 0.848, "RPBE": 0.797}, "the_methods'_agreement": {"the_closest_form": "attracts in r²SCAN, PBEsol and RPBE", "each_method's_lowest_form": "attracts in r²SCAN, PBEsol and RPBE", "methods_that_prefer_another_form_than_r²SCAN's_by_over_0.02_eV": "none"}, "pairing_constant": {"about": "The number of pairs over the product of the lone guests' numbers, all three counted per host atom, in a dilute solution at equilibrium. It's summed over the listed forms that bind, each by its number of orientations, and has no vibrational or magnetic entropy, so it's good only to an order of magnitude at best. It's less sure where a lone guest rattles on its site, as F does in Cu, whose 24 orientations could as well count as one. The guests may not move fast enough to reach it.", "log10_at_100_°C": {"r²SCAN": 11.8, "PBEsol": 12.1, "RPBE": 11.4}, "log10_at_400_°C": {"r²SCAN": 6.8, "PBEsol": 7.0, "RPBE": 6.6}}, "atoms_near_r²SCAN's_lowest_pair_Å": "Ti 0.00 0.00 0.00; O -1.08 1.08 -1.08; Rh -2.20 2.20 0.01; Rh -2.20 -0.01 -2.20; Rh 0.01 2.20 -2.20; Rh 1.77 0.15 1.77; Rh -0.15 -1.77 1.77; Rh 1.77 -1.77 -0.15; Rh -2.05 0.14 1.76; Rh -0.14 2.05 1.76; Rh 1.76 2.05 -0.14; Rh -2.05 -1.76 -0.14; Rh 1.76 0.14 -2.05; Rh -0.14 -1.76 -2.05; Rh -3.96 0.14 -0.14; Rh -0.14 3.96 -0.14; Rh -0.14 0.14 -3.96; Rh -2.06 2.06 -3.96; Rh -3.96 2.06 -2.06; Rh -2.06 3.96 -2.06", "doubts": ["Some of these results are doubtful; see the notes after them."], "notes_on_the_results": {"doubts": ["r²SCAN's binding energy is still +0.09 eV in the farthest form, so further shells, and the guests' periodic images, may matter too."]}, "run_times": ["a reference's energy against its size, by r²SCAN in VASP (1 atoms): 79 s on 32 vCPUs (AMD EPYC).", "a reference's energy against its size, by PBEsol in VASP (1 atoms): 105 s on 32 vCPUs (AMD EPYC).", "a reference's energy against its size, by RPBE in VASP (1 atoms): 43 s on 32 vCPUs (AMD EPYC).", "a relaxation by r²SCAN at the quick settings, in VASP, 10 runs (108 to 109 atoms): 1,377 to 4,744 s each on 32 vCPUs (AMD EPYC, Intel Xeon).", "the strained host, for its stiffness, by r²SCAN in VASP, 6 runs (1 atoms): 308 to 544 s each on 32 vCPUs (AMD EPYC, Intel Xeon).", "tests of the perfect cell for a distortion and a moment, by r²SCAN in VASP (108 atoms): 8,045 s on 32 vCPUs (AMD EPYC).", "a single point by r²SCAN at the final settings, and on a denser mesh with its density held, in VASP, 7 runs (108 to 109 atoms): 3,075 to 17,411 s each on 32 vCPUs (AMD EPYC, Intel Xeon).", "a search with the learned potential PET-MAD, 6 runs: 23 to 209 s each on 8 vCPUs (AMD EPYC, Intel Xeon).", "a single point by PBEsol at the final settings, in VASP, 6 runs (108 to 109 atoms): 488 to 5,037 s each on 32 vCPUs (AMD EPYC, Intel Xeon).", "a single point by RPBE at the final settings, in VASP, 6 runs (108 to 109 atoms): 757 to 6,794 s each on 32 vCPUs (AMD EPYC, Intel Xeon)."]}